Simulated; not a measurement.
{"formula": "Sc5Cu2Sb", "space_group": "I4/mcm", "property": "plasma frequency and Fermi velocity", "method": {"name": "r²SCAN", "program": "The DFT code and BoltzTraP2 26.3.1", "known_error": "In our tests on 28 metals, its plasma frequencies missed the measured ones by 13% in the median and were mostly too high, most of all in the magnets Fe and FeSn, at 1.7 and 2.6 times the measured."}, "notes": ["BoltzTraP2 interpolated the bands from 452 irreducible k-points. The sums over the Fermi surface are at 300 K, without spin–orbit coupling. The plasma frequency is Drude's, unscreened. All electrons are taken to have one mean free path λ, which isn't calculated. Correlations that make electrons heavier are left out."], "values": {"plasma_frequency_eV": 1.92, "rms_fermi_velocity_1e5_m_per_s": 1.59, "resistivity_times_mean_free_path_1e-16_ohm_m2": 23.7, "lowest_plasma_frequency_eV": 1.66, "highest_plasma_frequency_eV": 2.37, "resistivity_times_mean_free_path_along_best_axis_1e-16_ohm_m2": 17.2, "resistivity_times_mean_free_path_along_worst_axis_1e-16_ohm_m2": 29.3}, "structure": {"cell": {"a": 7.39, "c": 11.988}, "sites": [["Sc", "4c", 0, 0, 0], ["Sc", "16l", 0.1558, 0.6558, 0.14], ["Cu", "8h", 0.3696, 0.8696, 0], ["Sb", "4a", 0, 0, 0.25]], "relaxed_in": "r²SCAN", "starting_structure": "a calculated one from the Alexandria database"}, "ground_state": {"method": "r²SCAN", "program": "dft", "energy_above_hull_meV_per_atom": 16, "magnetic_order": "none"}, "notes_on_the_results": {"notes": ["The plasma frequency is 1.66 eV in the ab plane and 2.37 along c, with a root mean square of 1.92. On their own k-mesh, these sums have 1.15 states per eV and atom at the Fermi level.", "The resistivity times λ is 29.3 × 10⁻¹⁶ Ω m² in the ab plane and 17.2 along c, with a harmonic mean of 23.7."]}, "run_times": {"this_property": ["r²SCAN single point with band energies, 7 runs (16 atoms, 128 k-points): from 10 s (bands at 30 k-points) to 64 s (bands at 320 k-points) on 16 vCPUs (AMD EPYC), summing to 4.6 min.", "BoltzTraP2, band interpolation and Boltzmann transport, 4 runs (16 atoms, 10 bands): from 4 s (30 irreducible k-points) to 5 s (452 irreducible k-points) on 4 vCPUs (Intel Xeon), summing to 17 s.", "Together these used 74 vCPU-minutes."]}}